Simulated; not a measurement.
{"formula": "BaLa2ZnO5", "space_group": "I4/mcm", "property": "point defect", "of": {"defect": "Cr on Zn's site"}, "method": {"name": "r²SCAN supercell at one k-point, searched from several starting structures in PBEsol, corrected for its size, and set against HSE06's band edges", "program": "VASP 6.6.1, with our DFT code for the band edges and the permittivity, and pydefect 0.10.1 for the correction", "known_error": "Twenty-nine levels of Ti to Cu, nearly all in tetrahedral semiconductors, were 0.2 eV from measured ones on average, but both in gaps of over 3.5 eV were 0.8 too high; formation energies were 0.5 eV off for Schottky and Frenkel pairs, nearly all in halides, and a like calculation of neutral oxygen vacancies was 0.8 eV off."}, "notes": ["Charges from +4 to −4 were calculated, in a supercell of 72 atoms whose images lie 9.8 Å apart. There, at one mean-value k-point, away from Γ, VASP relaxed 53 defect structures with PBEsol, and then, with r²SCAN, the best at each charge that the defect held. A relaxation stops, often at its first step in the second functional, once it is predicted to gain under 4 meV more in the first or 8 meV in the second, and that gain is counted. One that runs out of steps may have up to 50 meV left. The size correction (after Kumagai and Oba) uses a static permittivity of 25 to 34 by axis.", "Only the nearest neighbours are listed, so longer bonds may be left out.", "The remaining notes are on the crystal's structure and ground state.", "The gap in r²SCAN is typically 20 to 30% too narrow, by our tests."], "caution": "Some of these results are doubtful; see the notes after them.", "values": {"stable_charges": null, "transition_levels": null, "formation_energy_with_fermi_level_at_valence_band_top_eV": null, "formation_energy_with_fermi_level_in_mid_gap_eV": null}, "structure": {"cell": {"a": 6.905, "c": 11.588}, "sites": [["Ba", "4a", 0, 0, 0.25], ["La", "8h", 0.1747, 0.6747, 0], ["Zn", "4b", 0, 0.5, 0.25], ["O", "4c", 0, 0, 0], ["O", "16l", 0.1452, 0.6452, 0.3661]], "relaxed_in": "r²SCAN", "starting_structure": "a measured one from the Crystallography Open Database"}, "ground_state": {"method": "r²SCAN", "program": "our DFT code", "energy_above_hull_meV_per_atom": 0, "magnetic_order": "none"}, "notes_on_the_results": {"notes": ["The band edges are HSE06's, by our DFT code, 4.7 eV apart. Aligned by the mean electrostatic potential, HSE06's valence-band top lies 0.75 eV below r²SCAN's, and its conduction-band bottom 0.29 eV above r²SCAN's, whose gap is 3.61 eV with the supercell's settings. Unless it is said below, a deep level stays put while those edges move, so its depth changes by that edge's shift.", "The defect's levels aren't settled, since at a charge of +4 a run didn't finish or didn't settle.", "The study goes on without counting those runs of the defect, so none of the numbers below is settled. As the Fermi level rises through the gap, the defect's charge goes from +4 to +3, then +2, then +1, then 0, then −1. (+4/+3) lies 0.49 eV above the valence-band top and 4.16 eV below the conduction-band bottom. (+3/+2) lies 1.11 eV above the valence-band top and 3.54 eV below the conduction-band bottom. (+2/+1) lies 2.30 eV above the valence-band top and 2.35 eV below the conduction-band bottom. (+1/0) lies 3.31 eV above the valence-band top and 1.34 eV below the conduction-band bottom. (0/−1) lies 3.95 eV above the valence-band top and 0.70 eV below the conduction-band bottom.", "At a charge of +4, it has 4 O at 1.65 Å, where Zn had 4 O at 1.95 Å. At a charge of +3, with one unpaired electron and 93% of the atoms' spin on one Cr, it has 4 O at 1.70 Å, where Zn had 4 O at 1.95 Å. At a charge of +2, with two unpaired electrons and 93% of the atoms' spin on one Cr, it has 4 O at 1.77 Å, where Zn had 4 O at 1.95 Å. At a charge of +1, with three unpaired electrons and 96% of the atoms' spin on one Cr, it has 4 O at 1.87 Å, where Zn had 4 O at 1.95 Å. At a charge of 0, with four unpaired electrons and 93% of the atoms' spin on one Cr, it has 4 O at 1.97 Å, where Zn had 4 O at 1.95 Å.", "Formation energy, not settled: 0.67 eV with the Fermi level in mid-gap (−5.56 eV at the valence-band top and 0.95 eV at the conduction-band bottom), under the conditions of growth that favour the defect most, with chemical potentials, counted from the elements at 0 K, of −1.53 eV for Cr and −0.07 eV for Zn, in equilibrium with solid La₂O₃ from the Materials Project, solid BaZn₁₃ from the Materials Project, solid BaLa₂O₄ from the Materials Project and solid BaLa₂Cr₂O₇ (structure by analogy). Where the energy is below zero, the defect would form until it had moved the Fermi level.", "At a charge of +2 the defect can capture an electron from the conduction-band bottom, which frees 2.35 eV. Its luminescence isn't settled, since its levels aren't, so these numbers are only for information. The atoms then move, by 1.9 amu^½ Å in mass-weighted distance, and give 1.21 eV to phonons, so the emission peaks at 1.14 eV. Of that relaxation, 0.35 eV is the correction for the cell's size, mostly for the ions' polarisation beyond it. The motion and its forces are only those within the cell. By the forces that set off that motion, the phonons' mean energy is 68 meV, and so the Huang–Rhys factor is 18. That makes the band 0.68 eV wide at half its height in the cold, and 0.73 eV at 300 K. The two states' parabolas cross 0.27 eV up, which is the classical barrier to capture without light. Any error in HSE06's gap passes into these energies.", "At a charge of +4, +2, 0 and −3 at least one starting structure didn't settle, or rearranged the whole cell, and is left out. Where Cr has a partly filled d or f shell, its levels are less sure, since r²SCAN misplaces such a shell. At a charge of −3 a state with five unpaired electrons lay lowest in PBEsol, but had some of its charge in a band. So the one that was kept, with one unpaired electron, may be an excited state, and that charge more stable than it seems. Much of the conduction-band bottom lies on La, whose 4f levels r²SCAN misplaces, so the defect's levels are less sure than usual."]}, "run_times": {"this_property": ["Our DFT code, r²SCAN single point (18 atoms, 32 k-points): 10 s on 4 vCPUs (AMD EPYC).", "Our DFT code, HSE06 single point with band energies (18 atoms, 16 k-points, bands at 1 k-point): 37 s on 16 vCPUs (AMD EPYC).", "Our DFT code, r²SCAN single point with band energies (18 atoms, 75 k-points, bands at 4 k-points): 11 s on 4 vCPUs (AMD EPYC).", "Our DFT code, r²SCAN DFPT Γ-point phonons, permittivity and Born charges with their ground state (18 atoms, 32 k-points, further k-points of its own for the field's response): 23 s on 16 vCPUs (AMD EPYC).", "pydefect, finite-size charge corrections, 51 runs: 2 to 4 s each on 4 vCPUs, summing to 2.3 min.", "Its runs, timed or not, include those on the perfect crystal, and any on an element, but not those behind its hull of competing phases."]}}